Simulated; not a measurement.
{"formula": "YCuS2", "space_group": "P-42_1m", "property": "band gap", "method": {"name": "HSE06, without phonons or spin–orbit coupling, but for the values that name the coupling", "program": "dft", "known_error": "In our tests on 80 compounds of Cu or Ag, HSE06 missed the measured gap by 0.35 eV on average, and was usually too narrow."}, "caution": "The crystal's structure or ground state is in some doubt; see the notes after the results.", "values": {"band_gap_eV": 2.31, "gap_type": "direct", "valence_top_at": "Γ", "conduction_bottom_at": "Γ", "least_direct_gap_eV": 2.31, "band_gap_with_spin_orbit_eV": 2.3}, "structure": {"cell": {"a": 6.247, "c": 4.205}, "sites": [["Y", "2c", 0, 0.5, 0.2781], ["Cu", "2a", 0, 0, 0], ["S", "4e", 0.1999, 0.6999, 0.7779]], "relaxed_in": "r²SCAN", "starting_structure": "a calculated one from the Alexandria database"}, "ground_state": {"method": "r²SCAN", "program": "dft", "energy_above_hull_meV_per_atom": 46, "band_gap_eV": 1.46, "magnetic_order": "none"}, "notes_on_the_results": {"notes": ["The gap with spin–orbit coupling is HSE06's, less the 0.01 eV that the coupling takes from the gap in r²SCAN on this structure.", "The remaining notes are on the crystal's structure and ground state.", "The crystal lies 46 meV per atom above another structure of this formula, one from the Materials Project in space group Pnma."]}, "run_times": {"this_property": ["HSE06 single point with band energies (8 atoms, 108 k-points, bands at 7 k-points): 27 s on 16 vCPUs (Intel Xeon).", "r²SCAN+SOC single point with band energies (8 atoms, 54 k-points, with a search for the band edges over many further k-points): 20 s on 16 vCPUs (Intel Xeon).", "Together these used 13 vCPU-minutes.", "Of these, the runs added for a study of the band edges with spin–orbit coupling (methods run: r²SCAN+SOC) used 5.3 vCPU-minutes.", "A calculation may also rest on runs that weren't added for it."]}}